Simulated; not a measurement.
{"material": "Y₂C on ZnO(0001)", "family": "contacts to zinc oxide and gallium oxide", "design": {"semiconductor": "ZnO", "face": "(0001)", "contact": "Y2C"}, "name": "Y₂C on ZnO(0001)", "semiconductor": "ZnO", "semiconductor_face": "(0001)", "contact": "Y2C", "contact_structure": "relaxed from COD 1531888", "contact_space_group": "R-3m", "spin": "none, so any magnetic order is left out", "terminating_element": null, "segregated_element": null, "method": "Periodic cells of alternating semiconductor and contact, each with two interfaces and its own orientation of the contact, which takes the strain. The learned potential PET-MAD chose each cell's endings and arrangement. Our DFT code then relaxed all but the semiconductor's middle in r²SCAN (PAW, 480 eV). A barrier joins r²SCAN's Fermi level to the bulk's HSE06 band edges through the electrostatic potential in that middle, with spin–orbit coupling in the valence edge. It is the named face's, and the interface energy is the mean of that face's and the opposite one's. The interface energy is against the bulk semiconductor and the strained contact, whose strain energy is the learned potential's, at the chemical potentials given, which are in the middle of any range that is left free, and against the pure element for any added atoms. That with no reservoir has each cell at the potentials that favour it least, of those that the two crystals allow. A relaxation has settled once its forces are under 0.12 eV/Å and the next step promises under 0.03 eV, or once they are under 0.35 eV/Å and two steps have gained under 0.03 eV.", "check_against_measurements": {"summary": "This method failed its comparison with measurements on such contacts. Against published electron barriers of 28 contacts on ZnO and β-Ga₂O₃, it was 0.57 eV off (root mean square), and 0.28 eV too low on average. The difference between two contacts was 0.75 eV off, which is worse than the 0.25 eV of predicting none, as it makes barriers vary with the metal far more than measured ones do. Compounds and interface energies are unchecked. That comparison came before the search was made to favour stoichiometric faces, and a rerun of most of its cases was still worse than predicting none. The calculated gaps of ZnO and β-Ga₂O₃ are only 2.50 and 4.19 eV, against a measured 3.35 (as quoted in Allen's thesis, University of Canterbury, 2008) and 4.88 (as quoted by Mock et al., Physical Review B 96, 245205, 2017), so hole barriers are probably too low. So these values are this method's, and aren't known to be a real contact's.", "properties": {}}, "notes": ["on this polar face the barrier is rough, as the potential's slope in the semiconductor's middle is followed in a straight line to the face", "every interface is clean and at 0 K; the search lets the outer 3 to 4 Å of each crystal mix, which for a reactive metal can take up most or all of the contact, as that may be only 11 Å thick", "the search is short and can miss the lowest arrangement, and the barriers have no image lowering or band bending", "the k-mesh is shifted to leave out the zone's centre, so states at a band's very edge aren't sampled; a negative barrier means that the Fermi level lies in the band, and its size is rough", "VASP supplied the band edges' small steps from the k-mesh to the true extrema, and the spin–orbit shift", "in choosing the cells, any more or less O than a stoichiometric face has was priced at whichever end of the semiconductor's range of chemical potentials favours it least", "the search could add or remove outer atoms, so the element that meets the contact needn't be the one that usually ends this face"], "caution": "Some of these results are doubtful; see the notes after them.", "electron_barrier_eV": -0.39, "hole_barrier_eV": 2.89, "hse06_band_gap_eV": 2.5, "interface_energy_J_per_m2": -7.8, "interface_energy_with_no_reservoir_J_per_m2": -5.25, "values_are": "means over the cells", "cells_without_a_result": 0, "barrier_standard_error_eV": 0.27, "barrier_standard_error_is": "from the 0.27 eV by which such a contact's cells usually scatter", "chemical_potentials_against_the_elements_eV": {"Zn": -1.64, "O": -1.64, "Y": -0.35, "C": -0.71}, "cells": [{"contact_face": "(0001)", "contact_strains_percent": [3.4, 3.4], "area_angstrom2": 36.3, "formula": "C7O38Y19Zn32", "electron_barrier_eV": -0.39, "hole_barrier_eV": 2.89, "interface_energy_J_per_m2": -7.8, "rough_electron_barrier_at_the_opposite_face_eV": 0.13, "depth_of_the_deepest_atom_whose_bonding_differs_from_the_bulks_angstrom": 5.2, "k_mesh": [6, 6, 1], "largest_force_eV_per_angstrom": 0.273, "relaxation_settled": false, "thickest_mixed_layer_angstrom": 5.3, "contact_atoms": 26, "contact_atoms_over_3.6_angstrom_from_the_semiconductors": 10, "structure_from_the_learned_potential": {"lattice_angstrom": [[6.478, 0.0, 0.0], [-3.239, 5.61, 0.0], [-3.334, -1.17, 39.396]], "species": ["C", "O", "O", "O", "Y", "Y", "Y", "O", "O", "Zn", "Zn", "Zn", "Zn", "O", "O", "O", "O", "Zn", "Zn", "Zn", "Zn", "O", "O", "O", "O", "Zn", "Zn", "Zn", "Zn", "O", "O", "O", "O", "Zn", "Zn", "Zn", "Zn", "O", "O", "O", "O", "Zn", "Zn", "Zn", "Zn", "O", "O", "O", "O", "Zn", "Zn", "Zn", "Zn", "O", "O", "O", "O", "Zn", "Zn", "Zn", "Zn", "Zn", "Zn", "Zn", "O", "O", "O", "Zn", "Y", "O", "O", "Y", "Y", "Y", "O", "O", "O", "O", "Y", "Y", "Y", "C", "C", "C", "Y", "Y", "Y", "Y", "Y", "Y", "C", "C", "C", "Y", "Y", "Y"], "cartesian_positions_angstrom": [[0.509, 3.791, -17.552], [3.988, 3.756, -13.553], [1.145, 2.061, -13.688], [1.065, 5.616, -13.684], [-3.266, 5.826, -12.716], [3.242, 1.771, -12.586], [-0.243, 3.823, -12.796], [5.42, 1.968, -11.835], [-1.206, 5.597, -11.847], [1.877, 4.228, -10.28], [-2.216, 4.856, -10.138], [0.089, 2.55, -10.127], [3.147, 2.02, -9.773], [1.646, 4.618, -8.233], [-0.041, 1.904, -8.253], [-1.606, 4.718, -8.256], [3.25, 1.854, -7.885], [6.44, 0.03, -7.562], [0.045, 5.524, -7.523], [1.562, 2.806, -7.444], [-1.593, 2.877, -7.473], [-0.002, 0.01, -5.587], [4.863, 2.823, -5.528], [0.007, 5.588, -5.554], [1.608, 2.803, -5.499], [1.63, 4.68, -4.89], [3.244, 1.852, -4.913], [-1.627, 4.696, -4.892], [-0.012, 1.861, -4.882], [1.619, 4.675, -2.929], [3.239, 1.87, -2.929], [-1.619, 4.675, -2.929], [0.0, 1.87, -2.929], [0.0, 0.0, -2.296], [4.858, 2.805, -2.296], [0.0, 5.61, -2.296], [1.619, 2.805, -2.296], [0.0, 0.0, -0.316], [4.858, 2.805, -0.316], [0.0, 5.61, -0.316], [1.619, 2.805, -0.316], [1.619, 4.675, 0.316], [3.239, 1.87, 0.316], [-1.619, 4.675, 0.316], [0.0, 1.87, 0.316], [1.619, 4.675, 2.296], [3.239, 1.87, 2.296], [-1.619, 4.675, 2.296], [0.0, 1.87, 2.296], [0.0, 0.0, 2.929], [4.858, 2.805, 2.929], [0.0, 5.61, 2.929], [1.619, 2.805, 2.929], [0.084, 0.014, 4.904], [4.839, 2.761, 4.908], [0.001, 5.519, 4.984], [1.582, 2.801, 4.915], [1.806, 4.621, 5.547], [3.195, 1.866, 5.449], [-1.732, 4.557, 5.71], [-0.012, 1.884, 5.65], [0.517, 3.511, 8.717], [0.138, 5.273, 7.152], [2.46, 5.464, 8.014], [3.105, 1.649, 7.428], [-0.246, 1.782, 7.604], [-3.29, 5.803, 9.843], [-1.996, 2.866, 8.149], [1.875, 1.057, 9.144], [-0.223, 5.116, 10.638], [-2.907, 2.622, 10.169], [-1.084, 2.992, 11.508], [2.433, 0.68, 12.272], [2.243, 4.3, 11.064], [-2.499, 4.567, 12.506], [1.116, 2.507, 12.37], [-2.077, 1.543, 12.842], [-0.063, 4.665, 13.701], [-2.071, 4.468, 14.732], [-2.159, 0.702, 14.845], [0.954, 2.883, 14.637], [2.114, 0.866, 16.017], [-1.082, 2.695, 16.19], [-4.302, 4.51, 16.119], [-3.304, 2.666, 17.363], [0.007, 4.518, 17.439], [0.05, 0.811, 17.335], [2.042, 0.769, 20.959], [-0.923, 2.617, 20.721], [-4.446, 4.466, 20.97], [-3.887, 2.621, 22.682], [-0.149, 4.577, 22.283], [-0.148, 0.67, 22.251], [-2.321, 4.477, 23.471], [-2.306, 0.784, 23.477], [0.603, 2.61, 23.634]]}, "structure_relaxed_in_r2scan": {"lattice_angstrom": [[6.478, 0.0, 0.0], [-3.239, 5.61, 0.0], [-4.008, -0.195, 39.735]], "species": ["C", "O", "O", "O", "Y", "Y", "Y", "O", "O", "Zn", "Zn", "Zn", "Zn", "O", "O", "O", "O", "Zn", "Zn", "Zn", "Zn", "O", "O", "O", "O", "Zn", "Zn", "Zn", "Zn", "O", "O", "O", "O", "Zn", "Zn", "Zn", "Zn", "O", "O", "O", "O", "Zn", "Zn", "Zn", "Zn", "O", "O", "O", "O", "Zn", "Zn", "Zn", "Zn", "O", "O", "O", "O", "Zn", "Zn", "Zn", "Zn", "Zn", "Zn", "Zn", "O", "O", "O", "Zn", "Y", "O", "O", "Y", "Y", "Y", "O", "O", "O", "O", "Y", "Y", "Y", "C", "C", "C", "Y", "Y", "Y", "Y", "Y", "Y", "C", "C", "C", "Y", "Y", "Y"], "cartesian_positions_angstrom": [[0.912, 3.298, -17.639], [4.348, 3.288, -13.669], [1.492, 1.582, -13.796], [1.479, 5.079, -13.781], [-2.861, 5.369, -12.745], [3.644, 1.273, -12.677], [0.111, 3.343, -12.8], [5.734, 1.512, -11.986], [-0.801, 5.126, -12.034], [1.985, 4.236, -10.161], [-1.961, 5.021, -10.035], [0.409, 1.775, -10.157], [3.032, 1.894, -9.942], [1.69, 4.614, -8.192], [-0.022, 1.855, -8.161], [-1.553, 4.656, -8.15], [3.231, 1.861, -8.004], [6.508, -0.012, -7.514], [0.092, 5.562, -7.54], [1.567, 2.784, -7.453], [-1.6, 2.799, -7.522], [0.024, -0.014, -5.545], [4.871, 2.8, -5.531], [0.033, 5.587, -5.553], [1.618, 2.792, -5.5], [1.646, 4.667, -4.898], [3.255, 1.851, -4.919], [-1.588, 4.667, -4.912], [-0.006, 1.852, -4.9], [1.619, 4.675, -2.929], [3.239, 1.87, -2.929], [-1.619, 4.675, -2.929], [0.0, 1.87, -2.929], [0.0, 0.0, -2.296], [4.858, 2.805, -2.296], [0.0, 5.61, -2.296], [1.619, 2.805, -2.296], [0.0, 0.0, -0.316], [4.858, 2.805, -0.316], [0.0, 5.61, -0.316], [1.619, 2.805, -0.316], [1.619, 4.675, 0.316], [3.239, 1.87, 0.316], [-1.619, 4.675, 0.316], [0.0, 1.87, 0.316], [1.619, 4.675, 2.296], [3.239, 1.87, 2.296], [-1.619, 4.675, 2.296], [0.0, 1.87, 2.296], [0.0, 0.0, 2.929], [4.858, 2.805, 2.929], [0.0, 5.61, 2.929], [1.619, 2.805, 2.929], [-0.015, 0.023, 4.88], [4.828, 2.868, 4.921], [-0.018, 5.615, 4.929], [1.61, 2.794, 4.929], [1.611, 4.652, 5.541], [3.25, 1.898, 5.563], [-1.64, 4.712, 5.659], [-0.05, 1.905, 5.498], [-1.083, 4.55, 9.544], [0.43, 5.309, 7.788], [3.142, 5.215, 7.53], [3.297, 1.703, 7.562], [-0.185, 1.637, 7.464], [-2.515, 6.022, 10.104], [-1.664, 2.501, 8.518], [1.498, 2.102, 8.758], [-0.034, 4.961, 11.231], [-4.436, 2.906, 10.707], [-1.047, 3.302, 12.339], [2.045, 1.111, 12.005], [2.224, 4.978, 11.165], [-2.753, 4.756, 12.758], [0.515, 2.035, 13.319], [-2.473, 1.71, 12.908], [-0.32, 4.824, 14.076], [-2.351, 5.027, 14.993], [-2.48, 1.036, 14.991], [0.739, 3.158, 15.14], [1.911, 1.223, 16.476], [-1.365, 3.044, 16.463], [-4.5, 4.965, 16.436], [-3.477, 3.087, 17.676], [-0.294, 4.969, 17.74], [-0.259, 1.202, 17.689], [1.708, 1.174, 21.229], [-1.162, 3.13, 21.035], [-4.731, 4.966, 21.225], [-4.222, 3.086, 22.84], [-0.433, 5.062, 22.58], [-0.422, 1.127, 22.554], [-2.613, 4.935, 23.752], [-2.617, 1.271, 23.743], [0.305, 3.085, 23.897]]}}], "notes_on_the_results": {"notes": ["in cell 1 one or more of the contact's atoms have at least four O neighbours, as in their oxide, which the mixed layer's thickness can miss; the barrier is that of this reacted interface", "in cell 1 the two interfaces together hold much more O than the semiconductor's formula gives, as the search could add and remove atoms; a real contact with less O to draw on could have another barrier", "the relaxation of cell 1 stopped before it had settled, so those values aren't a fully relaxed interface's", "at electron barriers under 0.37 eV the Fermi level is inside r²SCAN's own conduction band, whose electrons may hold the barrier up", "in its cell the two crystals have mixed, so the interface isn't abrupt: the barrier there is that of the mixed layer found, and not of the contact's own crystal and face, and the interface energy includes the heat of that reaction, as far as this thin cell and short search let it go", "the search could add or remove atoms at the chemical potentials given, as if from a reservoir, and the interface energy includes what that gained; had the two crystals been their only source, with pure elements left over, the same cells would give −5.25 J/m², or less if those elements reacted in turn"]}, "run_times": ["structure search with the learned potential PET-MAD (96 atoms): 532 s on 16 vCPUs (AMD EPYC).", "r²SCAN relaxation in our DFT code (96 atoms): 210 s on 16 vCPUs (AMD EPYC).", "r²SCAN single point in our DFT code (96 atoms): 271 s on 16 vCPUs (AMD EPYC)."]}